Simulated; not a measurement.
{"formula": "InO2H", "space_group": "Pnnm", "property": "phonon spectrum", "method": {"name": "harmonic phonons by finite displacements in r²SCAN", "program": "Our DFT code for the forces and phonopy 4.13 for the interpolation, with our own scripts for the force constants and sums", "known_error": "In our tests of r²SCAN, 11 of 136 crystals with a measured structure had an imaginary mode, and in 7 crystals whose lowest mode was at 20i to 73i cm⁻¹, VASP's lay within 9 cm⁻¹ of it."}, "notes": ["The force constants are from frozen waves at 10 distinct wavevectors, on a superlattice that is at least 10 Å across.", "The LO–TO splitting is from Born charges and ε∞ found by perturbation theory in our DFT code with r²SCAN.", "The optical frequencies at Γ are without the shift of the longitudinal modes.", "The zone's boundary is listed only where a wave doubles the cell.", "The dispersion's lines are in the reciprocal axes of the conventional cell, and run from Γ up to the wave that doubles the primitive cell. A point with * is interpolated, which is least sure for the lowest branches, and can make a real mode imaginary. At ζ = 0 the longitudinal modes have their shift for that direction. A mode with * that lies below the lowest calculated one may be the interpolation's own error.", "A negative frequency is an imaginary one.", "Wavevectors q are in the reciprocal axes of the conventional cell.", "The remaining notes are on the crystal's structure and ground state.", "A measured crystal that otherwise matches it is reported with a distortion to a lower symmetry, which the calculated one lacks.", "A real form can lie above another if it is made at high pressure or temperature. DFT can also misrank two forms, as r²SCAN puts rutile above anatase, and hcp Co above bcc.", "The gap in r²SCAN is typically 20 to 30% too narrow, by our tests."], "caution": "Some of these results are doubtful; see the notes after them.", "structure": {"cell": {"a": 4.519, "b": 5.272, "c": 3.286}, "sites": [["In", "2a", 0, 0, 0], ["O", "4g", 0.2203, 0.3692, 0], ["H", "2c", 0, 0.5, 0]], "relaxed_in": "r²SCAN", "starting_structure": "a calculated one from the Materials Project"}, "values": {"has_imaginary_modes": true, "most_imaginary_frequency_cm-1": -807, "most_imaginary_at": "q = (0, 0, 1/2)", "highest_frequency_cm-1": 1493, "optical_frequencies_at_gamma_cm-1": [-733, -686, 107, 203, 221, 337, 340, 342, 370, 390, 405, 421, 465, 517, 573, 660, 709, 1338, 1358, 1484, 1486], "highest_longitudinal_frequency_at_gamma_cm-1": 1493, "frequencies_at_zone_boundary_cm-1": {"q = (0, 0, 1/2)": [-807, -807, 124, 124, 173, 173, 237, 237, 319, 319, 421, 421, 443, 443, 450, 450, 512, 512, 681, 681, 1376, 1376, 1472, 1472], "q = (0, 1/2, 1/2)": [-793, -793, 124, 124, 134, 134, 262, 262, 291, 291, 357, 357, 435, 435, 502, 502, 517, 517, 680, 680, 1376, 1376, 1474, 1474], "q = (1/2, 0, 1/2)": [-684, -684, 107, 107, 130, 130, 238, 238, 387, 387, 392, 392, 439, 439, 493, 493, 521, 521, 676, 676, 1382, 1382, 1469, 1469], "q = (1/2, 1/2, 1/2)": [-616, -616, 120, 120, 160, 160, 256, 256, 383, 383, 405, 405, 414, 414, 436, 436, 541, 541, 677, 677, 1380, 1380, 1470, 1470], "q = (0, 1/2, 0)": [-528, -528, 81, 81, 138, 138, 223, 223, 330, 330, 346, 346, 383, 383, 469, 469, 672, 672, 693, 693, 1348, 1348, 1486, 1486], "q = (1/2, 1/2, 0)": [-342, -342, 96, 96, 102, 102, 238, 238, 322, 322, 322, 322, 384, 384, 453, 453, 693, 693, 731, 731, 1350, 1350, 1481, 1481], "q = (1/2, 0, 0)": [-236, -236, 91, 91, 161, 161, 279, 279, 318, 318, 373, 373, 387, 387, 443, 443, 655, 655, 879, 879, 1350, 1350, 1478, 1478]}, "dispersion_cm-1": {"(ζ, 0, 0)": {"ζ = 0": [-733, -54, 0, 0, 0, 107, 203, 337, 340, 342, 353, 370, 405, 421, 465, 511, 573, 660, 709, 1236, 1338, 1358, 1486, 1490], "ζ = 1/8*": [-696, -64, 30, 41, 60, 106, 207, 324, 339, 348, 356, 367, 403, 419, 461, 506, 586, 659, 710, 1211, 1339, 1358, 1485, 1486], "ζ = 1/4*": [-586, -93, 56, 83, 104, 114, 218, 314, 334, 334, 362, 370, 399, 413, 453, 489, 617, 659, 721, 1135, 1342, 1356, 1481, 1483], "ζ = 3/8*": [-412, -140, 77, 99, 127, 153, 237, 313, 315, 327, 361, 380, 393, 400, 443, 462, 645, 658, 770, 1016, 1346, 1354, 1478, 1480], "ζ = 1/2": [-236, -236, 91, 91, 161, 161, 279, 279, 318, 318, 373, 373, 387, 387, 443, 443, 655, 655, 879, 879, 1350, 1350, 1478, 1478]}, "(0, ζ, 0)": {"ζ = 0": [-686, -377, 0, 0, 0, 107, 221, 302, 337, 340, 342, 382, 390, 405, 421, 517, 573, 660, 709, 795, 1338, 1358, 1484, 1493], "ζ = 1/8*": [-675, -386, 24, 34, 52, 105, 224, 292, 335, 336, 350, 378, 383, 403, 425, 511, 584, 662, 707, 785, 1339, 1357, 1484, 1492], "ζ = 1/4*": [-643, -414, 46, 68, 101, 103, 231, 263, 331, 335, 361, 366, 368, 399, 437, 499, 608, 667, 703, 758, 1341, 1355, 1484, 1490], "ζ = 3/8*": [-592, -464, 65, 93, 104, 141, 229, 233, 330, 332, 349, 355, 372, 392, 452, 485, 640, 674, 696, 721, 1345, 1352, 1485, 1488], "ζ = 1/2": [-528, -528, 81, 81, 138, 138, 223, 223, 330, 330, 346, 346, 383, 383, 469, 469, 672, 672, 693, 693, 1348, 1348, 1486, 1486]}, "(0, 0, ζ)": {"ζ = 0": [-733, -686, 0, 0, 0, 107, 203, 221, 337, 340, 370, 390, 405, 421, 465, 517, 517, 573, 660, 709, 1338, 1368, 1484, 1486], "ζ = 1/8*": [-753, -705, 37, 44, 85, 135, 197, 218, 339, 352, 381, 390, 411, 422, 457, 506, 516, 568, 661, 707, 1343, 1371, 1482, 1483], "ζ = 1/4*": [-792, -744, 74, 79, 158, 184, 188, 213, 331, 346, 408, 409, 423, 430, 442, 482, 511, 553, 665, 702, 1355, 1376, 1477, 1478], "ζ = 3/8*": [-814, -780, 106, 109, 172, 198, 212, 228, 324, 325, 416, 426, 435, 441, 444, 459, 505, 532, 671, 692, 1367, 1379, 1473, 1474], "ζ = 5/12*": [-814, -790, 114, 118, 169, 190, 224, 235, 321, 322, 416, 426, 438, 443, 446, 455, 506, 524, 674, 688, 1371, 1379, 1472, 1473], "ζ = 1/2": [-807, -807, 124, 124, 173, 173, 237, 237, 319, 319, 421, 421, 443, 443, 450, 450, 512, 512, 681, 681, 1376, 1376, 1472, 1472]}}, "density_of_states": {"bin_width_cm-1": 100, "percent_of_modes": [3, 14, 8, 18, 15, 5, 9, 2, 0, 0, 0, 0, 0, 8, 8], "percent_imaginary": 8.3}, "mean_frequency_cm-1": null, "zero_point_energy_meV_per_atom": null, "vibrational_entropy_J_per_K_mol_atoms": null, "isochoric_heat_capacity_J_per_K_mol_atoms": null}, "ground_state": {"method": "r²SCAN", "program": "our DFT code", "energy_above_hull_meV_per_atom": 17, "magnetic_order": "none"}, "notes_on_the_results": {"notes": ["There are imaginary modes at 10 of the 10 wavevectors that were calculated. The lowest calculated mode is 807i cm⁻¹ at q = (0, 0, 1/2). It has 89% of its kinetic energy on H. H moves furthest. So the crystal would distort at 0 K, unless zero-point motion prevents it. Heat can make such a structure stable, which harmonic phonons can't show.", "The sums over the modes don't count as values, since they need every mode to be real. With every imaginary mode, which is 8.3% of all, taken as a real one of the same size, the sums over the zone give a mean frequency of 567 cm⁻¹, a zero-point energy of 105.5 meV per atom, and at 298 K an entropy of 14.0 and a heat capacity of 15.3 J/(K·mol of atoms). The lowest gap in the spectrum runs from 1236 to 1338 cm⁻¹.", "The remaining notes are on the crystal's structure and ground state.", "The crystal lies 17 meV per atom above another structure of this formula, a measured one (COD 1527723) in space group Pmn2_1."]}, "run_times": {"this_property": ["Our DFT code, r²SCAN single point, 13 runs (8 atoms, 256 k-points): 8 to 13 s each on 4 vCPUs (AMD EPYC), summing to 2.4 min.", "Our DFT code, r²SCAN single point, 39 runs: from 5 s (16 atoms, 128 k-points) to 16 s (32 atoms, 64 k-points) on 16 vCPUs (AMD EPYC), summing to 5.6 min.", "Our DFT code, r²SCAN DFPT permittivity and Born charges with their ground state (8 atoms, 200 k-points, further k-points of its own for the field's response): 7 s on 16 vCPUs (AMD EPYC).", "phonopy, phonon spectrum and thermal properties from given force constants (8 atoms): 2 s on 4 vCPUs (Intel Xeon).", "phonopy, phonon density of states from given force constants (8 atoms): 1 s on 4 vCPUs (Intel Xeon).", "phonopy, phonon dispersion from given force constants (8 atoms): 1 s on 4 vCPUs (Intel Xeon).", "Together these used 1.7 vCPU-hours."]}}